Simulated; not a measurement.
{"formula": "BaPtSi", "space_group": "P2_1/c", "property": "relaxed structure and formation energy", "method": {"name": "r²SCAN", "program": "our DFT code", "known_error": "On alloys and other crystals with few anions or none in our tests, it missed measured formation enthalpies by 0.05 eV per atom and volumes by 1.5% on average. Its competing phases and elements may have used any of our builds. Put on one zero, their energies agreed within 0.13 meV per atom in nine of ten, but about one magnetic run in fifty ended in another state."}, "notes": ["A learned potential took the relaxation's first steps, and DFT finished it. No distortion of lower symmetry was looked for, except any that an order of spins or orbitals brings, so the crystal may be unstable against one.", "The values with spin–orbit coupling rest on a further run, with no atom moved. All the others leave it out. In our tests on six compounds, our DFT code and VASP differed by 0.01 eV per atom on average in the coupling's effect on the formation energy.", "The hull is built from a list of measured and predicted phases of these elements, in the same method. Most of those were relaxed by a learned potential and then loosely by DFT, which in a few left the potential's cell as it was.", "In our tests the cohesive energies of 22 transition metals missed by 0.4 eV per atom on average, and a compound carries its elements' errors in proportion.", "The states at the Fermi level are averaged over about 0.1 eV.", "The formation energy is relative to bcc Ba, fcc Pt and diamond Si."], "structure": {"cell": {"a": 6.658, "b": 6.749, "c": 7.865, "beta": 118.77}, "sites": [["Ba", "4e", 0.1851, 0.1315, 0.3815], ["Pt", "4e", 0.3947, 0.608, 0.321], ["Si", "4e", 0.3178, 0.6455, 0.5884]], "relaxed_in": "r²SCAN", "before_relaxation": {"source": "a calculated one from the Alexandria database", "space_group": "P2_1/c", "cell": {"a": 6.69, "b": 6.716, "c": 7.9, "beta": 118.01}, "sites": [["Ba", "4e", 0.1848, 0.1322, 0.3776], ["Pt", "4e", 0.3957, 0.6063, 0.3185], ["Si", "4e", 0.3104, 0.6457, 0.5828]]}}, "values": {"formation_energy_eV_per_atom": -0.998, "energy_above_hull_meV_per_atom": 80, "cohesive_energy_eV_per_atom": 5.13, "band_gap_eV": 0.0, "states_at_fermi_level_per_eV_per_atom": 0.37, "unenhanced_sommerfeld_coefficient_mJ_per_K2_per_mol_of_atoms": 0.87, "density_g_per_cm3": 7.73, "volume_Å3_per_atom": 25.81, "magnetic_order": "none", "formation_energy_with_spin_orbit_eV_per_atom": -0.982, "band_gap_with_spin_orbit_eV": 0.0, "states_at_fermi_level_with_spin_orbit_per_eV_per_atom": 0.37, "dimensions_of_bonding": 3, "is_polar": false, "nearest_neighbours_Å": {"Pt–Si": 2.34, "Ba–Pt": 3.18}, "neighbours": {"Ba": "6 Pt at 3.18 to 3.91 Å, 7 Si at 3.40 to 3.88 Å and 6 Ba at 4.08 to 4.25 Å", "Pt": "3 Si (1 at 2.34 and 2 at 2.41 Å), 1 Pt at 2.87 Å and 4 Ba at 3.18 to 3.63 Å", "Si": "3 Pt (1 at 2.34 and 2 at 2.41 Å) and 7 Ba at 3.40 to 3.88 Å"}, "shortest_distances_of_other_pairs_Å": {"Si–Si": 3.86}, "lowest_mixture_of_other_formulas": [{"formula": "BaPt2Si2", "space_group": "C2/c", "share_of_atoms": 0.714, "formation_energy_eV_per_atom": -1.036, "structure_is_by_analogy": true}, {"formula": "Ba2Pt", "space_group": "R-3m", "share_of_atoms": 0.143, "formation_energy_eV_per_atom": -0.723, "structure_is_from": "Alexandria"}, {"formula": "Ba2Si", "space_group": "Pnma", "share_of_atoms": 0.143, "formation_energy_eV_per_atom": -0.448, "structure_is_from": "the Materials Project"}], "energy_above_that_mixture_meV_per_atom": -90}, "notes_on_the_results": {"notes": ["The crystal lies 80 meV per atom above another structure of this formula, one from the Materials Project in space group P2_13. That structure has a formation energy of −1.078 eV per atom and 24.7 Å³ per atom, and is listed with 12 atoms in its primitive cell. On its own mesh of k-points, that structure's gap is zero in r²SCAN. The Materials Project or the COD lists a sample in that space group.", "No lower state came from starting with parallel spins."]}, "run_times": {"relaxation_and_ground_state": ["The learned potential PET-MAD, first guess at the structure, which DFT may not use (12 atoms): 11 s on 4 vCPUs (AMD EPYC).", "Our DFT code, r²SCAN single point, 2 runs (12 atoms): 20 s (120 k-points, light settings) and 26 s (36 k-points, spin-polarised) on 4 vCPUs (Intel Xeon).", "Our DFT code, r²SCAN single point, 3 runs (12 atoms): from 13 s (120 k-points, spin-polarised, light settings) to 22 s (300 k-points) on 16 vCPUs, summing to 51 s.", "Our DFT code, r²SCAN relaxation (12 atoms, 120 k-points, 7 steps): 23 s on 16 vCPUs (Intel Xeon).", "Our DFT code, r²SCAN single point with band energies (12 atoms, 150 k-points, bands at 243 k-points): 49 s on 16 vCPUs (AMD EPYC).", "Our DFT code, r²SCAN single point with density of states (12 atoms, 72 k-points, 576-point k-mesh for the density of states): 20 s on 16 vCPUs (Intel Xeon).", "Our DFT code, r²SCAN+SOC single point with density of states (12 atoms, 72 k-points, 576-point k-mesh for the density of states): 38 s on 16 vCPUs (AMD EPYC).", "Together these used 52 vCPU-minutes."]}}